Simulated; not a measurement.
{"formula": "MoB", "space_group": "I4_1/amd", "property": "orbital make-up of the electronic states", "method": {"name": "r²SCAN, with Löwdin's projections of the states", "program": "our DFT code", "known_error": "In our tests on 61 crystals, our DFT code and VASP agreed within 0.05 eV on a centre and 1 point on a share nine times in ten, but another choice of orbitals often changes a share by 10 to 60% of itself, and typically moves a centre by 0.1 eV, or by 0.3 for an early metal's d and 0.7 for a metal's p."}, "notes": ["Our DFT code projects the states on free atoms' orbitals, made orthogonal by Löwdin's method, and our own script averages over energy, so counts and shares are approximate.", "A shell's centre is the mean energy of the middle 80% of its filled states, over all its element's atoms, and its marks are the means around their 10% and 90% points. Its count includes its share of the bonds, so a formally empty shell has one too.", "Energies are from the Fermi level, and states are counted down to −17 eV. A shell may have gaps between its marks, so its centre is a mean and needn't be a level. Weight in a distant band can pull a mark far out, and the centre too.", "Densities of states are of both spins, and are converged to about 5%, except beside narrow peaks and in dips. Those at the Fermi level are averaged over about 0.1 eV, so beside a steep edge they take in its tail.", "The rest of the states lies in shells that aren't named, such as most elements' outer s, or in no orbital, as between the atoms. Most metals' empty p shells aren't projected on, so their neighbours' counts and shares take in part of that weight."], "values": {"filled_shells": {"Mo 4d": {"electrons_per_atom": 5.1, "centre_eV": -3.86, "lower_mark_eV": -7.8, "upper_mark_eV": -0.9}, "B 2p": {"electrons_per_atom": 2.4, "centre_eV": -5.49, "lower_mark_eV": -9.6, "upper_mark_eV": -2.8}}, "states_at_the_fermi_level_per_eV_per_atom": 0.31, "mean_states_per_eV_per_atom_in_ranges_from_the_fermi_level": {"−1.5 to 0 eV": 0.33, "−0.3 to 0 eV": 0.31, "0 to 0.3 eV": 0.33, "0 to 1.5 eV": 0.55}, "shares_at_the_fermi_level_percent": {"Mo 4d": 84, "B 2p": 12, "the rest": 3}, "states_at_the_fermi_level_per_eV_per_atom_of_its_element": {"Mo 4d": 0.52, "B 2p": 0.077}}, "structure": {"origin_choice": 2, "cell": {"a": 3.115, "c": 16.962}, "sites": [["Mo", "8e", 0, 0.25, 0.0718], ["B", "8e", 0, 0.25, 0.2196]], "relaxed_in": "r²SCAN", "starting_structure": "a measured one from the Crystallography Open Database"}, "ground_state": {"method": "r²SCAN", "program": "our DFT code", "energy_above_hull_meV_per_atom": 0, "magnetic_order": "none"}, "notes_on_the_results": {"notes": ["Within 1.5 eV of the Fermi level the density of states, per eV and atom and averaged over about 0.1 eV, is highest (0.75) at the upper end of that range. Within 1.5 eV of the Fermi level it is lowest (0.30) at −0.15 eV."]}, "run_times": {"this_property": ["Our DFT code, r²SCAN single point with density of states (8 atoms, 12×12×12 k-mesh, 21×21×21 k-mesh for the density of states): 20 s on 16 vCPUs (AMD EPYC)."]}}